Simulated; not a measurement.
{"formula": "AuO", "space_group": "C2/c", "property": "lattice thermal conductivity", "of": {"temperature_K": 300}, "method": {"name": "the phonons' Boltzmann equation with three-phonon, four-phonon and isotope scattering but none by electrons, and wave-like tunnelling between branches, on forces from r²SCAN", "program": "The DFT code, phono3py 4.13 and FourPhonon 1.3, with our own scripts for the force constants", "known_error": "In our test on six metals, against the lattice's part in published calculations that have the electrons' scattering, three came within 15% and three were about 2 to 4 times too high, and four carbides and nitrides that we checked for their high values were 4 to 9 times too high."}, "notes": ["The conductivity is a mean over directions, for the perfect lattice as it is at 0 K, whether or not that survives to this temperature.", "The force constants were fitted to the forces in 178 randomly displaced supercells, without the long-range forces of Born charges, which need a gap.", "In r²SCAN the crystal has no gap, or one of under 0.1 eV. Heat that electrons carry, which is most of a good metal's, is left out, and so is their scattering of phonons. In our test, InAs, InSb and black phosphorus, whose calculated gaps are under 0.1 eV, came within 13% of their measured conductivities. Cu, TiC and θ-TaN came within 15% of the lattice's part in published calculations that have that scattering, but W was 4 times as high. Al was about 2 to 3.5 times as high as published even without it. TiN, HfN, TaC and NbC, which were checked for their high values, were 4 to 9 times as high as published lattice parts.", "The strongest bonds set the cubic forces' share, which says little of a loosely held atom.", "The carriers' medians are weighted by the heat that each mode carries, and that of the free path needn't be the product of the other two. These medians follow whichever modes still carry the heat, so more scattering can raise them.", "The carriers' speed along a direction is only its part that way, and the figures that name no direction are of the mean.", "Branches are counted from the lowest at each wavevector.", "The phonons' mesh has 1,350 wavevectors, and a listed mode's share of the heat is that of all its equivalent wavevectors together. The modes nearest Γ also stand for the longer waves that the mesh misses, so their shares, and those of the lowest frequencies, depend on the mesh.", "Tunnelling between branches is in the conductivity, and is left out of the shares of the heat and of the medians.", "The grains' walls are taken to scatter every phonon. The values by axis within one grain include tunnelling.", "An element's sites are numbered in the order in which the structure lists them.", "The heat capacity and the diffusivity too are the vibrations' alone.", "The supercells' electrons are smeared by 0.2 eV, which weakens any anomaly that comes from the Fermi surface.", "Wavevectors q are in the reciprocal axes of the conventional cell.", "The values leave out spin–orbit coupling."], "caution": "The crystal's structure or ground state is in some doubt; see the notes after the results.", "values": {"conductivity_W_per_m_K": 16, "conductivity_by_axis_W_per_m_K": {"a": 18, "b": 7.0, "c": 21}, "principal_conductivities_W_per_m_K": [7.0, 18, 22], "isotopically_pure_conductivity_W_per_m_K": 16, "conductivity_in_100_nm_grains_W_per_m_K": 9.9, "conductivity_by_axis_within_one_100_nm_grain_W_per_m_K": {"a": 11, "b": 4.3, "c": 14}, "frequency_below_which_heat_is_carried_in_100_nm_grains_cm-1": {"50%": 83, "90%": 177}, "percent_of_heat_by_the_lowest_three_branches_in_100_nm_grains": 42, "lattice_thermal_diffusivity_mm2_per_s": 7.5, "isochoric_heat_capacity_MJ_per_m3_K": 2.07, "heat_carriers": {"median_free_path_nm": 45, "median_speed_km_per_s": 1.8, "median_lifetime_ps": 26, "percent_of_heat_capacity_that_carries_half_the_heat": 6.0}, "heat_carriers_along_the_best_direction": {"median_speed_km_per_s": 1.5, "median_lifetime_ps": 25, "percent_of_heat_capacity_that_carries_half_the_heat": 3.9}, "heat_carriers_along_the_worst_direction": {"median_speed_km_per_s": 0.99, "median_lifetime_ps": 29, "percent_of_heat_capacity_that_carries_half_the_heat": 2.2}, "frequency_below_which_heat_is_carried_cm-1": {"50%": 63, "90%": 161}, "percent_of_heat_by_frequency_cm-1": {"0 to 20": 11, "20 to 40": 21, "40 to 60": 17, "60 to 80": 12, "80 to 100": 10, "100 to 120": 11, "120 to 140": 5, "140 to 160": 3, "160 to 180": 4, "180 to 200": 3, "over 200": 3}, "percent_of_heat_by_branch": {"1": 17, "2": 19, "3": 18, "4": 7, "5": 7, "6": 9, "7 to 24": 23}, "modes_that_carry_the_most_heat": [{"branch": 3, "at": "q = (1/5, 1/15, 0)", "equivalent_wavevectors": 4, "frequency_cm-1": 27, "speed_km_per_s": 3.9, "lifetime_ps": 98, "percent_of_heat": 1.4}, {"branch": 2, "at": "q = (1/5, 0, 0)", "equivalent_wavevectors": 2, "frequency_cm-1": 10, "speed_km_per_s": 1.8, "lifetime_ps": 820, "percent_of_heat": 1.4}, {"branch": 3, "at": "q = (1/5, 0, 0)", "equivalent_wavevectors": 2, "frequency_cm-1": 24, "speed_km_per_s": 4.2, "lifetime_ps": 150, "percent_of_heat": 1.3}, {"branch": 3, "at": "q = (0, 1/15, 0)", "equivalent_wavevectors": 2, "frequency_cm-1": 13, "speed_km_per_s": 2.2, "lifetime_ps": 400, "percent_of_heat": 1.1}, {"branch": 2, "at": "q = (1/5, 1/15, 0)", "equivalent_wavevectors": 4, "frequency_cm-1": 15, "speed_km_per_s": 2.0, "lifetime_ps": 240, "percent_of_heat": 0.9}, {"branch": 3, "at": "q = (0, 1/15, 1/9)", "equivalent_wavevectors": 4, "frequency_cm-1": 35, "speed_km_per_s": 3.8, "lifetime_ps": 46, "percent_of_heat": 0.7}, {"branch": 2, "at": "q = (0, 1/15, 0)", "equivalent_wavevectors": 2, "frequency_cm-1": 12, "speed_km_per_s": 2.0, "lifetime_ps": 260, "percent_of_heat": 0.6}, {"branch": 2, "at": "q = (1/5, 0, −1/9)", "equivalent_wavevectors": 2, "frequency_cm-1": 14, "speed_km_per_s": 2.4, "lifetime_ps": 160, "percent_of_heat": 0.6}], "heat_capacity_weighted_anharmonic_linewidth_percent_of_frequency": 0.77, "cubic_forces_at_classical_thermal_displacements_percent_of_harmonic": 15, "four_phonon_percent_of_heat_carrying_phonons_scattering": 8, "tunnelling_percent_of_conductivity": 1}, "structure": {"cell": {"a": 13.022, "b": 3.833, "c": 5.607, "beta": 113.69}, "sites": [["Au", "4a", 0, 0, 0], ["Au", "4c", 0.25, 0.25, 0], ["O", "8f", 0.1661, 0.0949, 0.627]], "relaxed_in": "r²SCAN", "starting_structure": "a calculated one from the Open Quantum Materials Database"}, "ground_state": {"method": "r²SCAN", "program": "dft", "energy_above_hull_meV_per_atom": 4, "magnetic_order": "none"}, "notes_on_the_results": {"notes": ["The direction of the lowest principal value lies along b.", "The conductivity would be 11% higher without four-phonon scattering, and 4% lower in the relaxation-time approximation.", "Our own correction for the longest sound waves, which phono3py's mesh samples poorly, gives 6% of the conductivity.", "By the fitted force constants, the lowest optical mode at Γ is 70 cm⁻¹, moving the atoms mostly along b, with 99% of its kinetic energy on Au (95% on Au1); and the lowest mode of the waves that double the cell, at the zone-boundary point q = (1, 0, 0), is 27 cm⁻¹, moving the atoms mostly along b, with 88% of its kinetic energy on Au (88% on Au2) and 12% on O. Under 40 cm⁻¹ the fit can be off by tens of cm⁻¹, and can hide a weak instability. A mode can be low because its atoms are heavy, so these shares needn't show which atom is held most loosely.", "A separate calculation of its harmonic spectrum, by frozen waves, found no imaginary mode at its own wavevectors.", "The remaining notes are on the crystal's structure and ground state.", "The ground state's bands, in r²SCAN, touch or overlap only slightly, and that functional can close a real gap."]}, "run_times": {"this_property": ["Drawing of randomly displaced supercells: 1 s on 4 vCPUs (Intel Xeon).", "r²SCAN single point, 182 runs: from 10 s (24 atoms, 45 k-points) to 63 s (40 atoms, 80 k-points) on 16 vCPUs (AMD EPYC), summing to 70 min.", "phono3py and FourPhonon, phonon Boltzmann transport with three-phonon scattering and randomly sampled four-phonon processes, after a fit of force constants to given forces (8 atoms, 1,350 three-phonon q-points): 5.7 min on 16 vCPUs (AMD EPYC).", "Together these used 20 vCPU-hours."]}}